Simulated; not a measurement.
{"formula": "Li4AlTcO6", "space_group": "C2", "property": "relaxed structure and formation energy", "method": {"name": "r²SCAN", "program": "dft", "known_error": "On oxides and halides in our tests, it missed measured formation enthalpies by 0.07 eV per atom and volumes by 1% on average. Its competing phases and elements may have used any of our builds. Put on one zero, their energies agreed within 0.13 meV per atom in nine of ten, but about one magnetic run in fifty ended in another state."}, "notes": ["A learned potential took the relaxation's first steps, and DFT finished it. No distortion of lower symmetry was looked for, except any that an order of spins or orbitals brings, so the crystal may be unstable against one.", "The hull is built from a list of measured and predicted phases of these elements, in the same method. Most of those were relaxed by a learned potential and then loosely by DFT, which in a few left the potential's cell as it was.", "In our tests the cohesive energies of 22 transition metals missed by 0.4 eV per atom on average, and a compound carries its elements' errors in proportion.", "The density takes Tc's mass number as 98.", "A label such as Li1 counts that element's sites, in the structure's order.", "The formation energy is relative to bcc Li, fcc Al, hcp Tc and O₂ molecules.", "Our list of phases has no other structure of this formula, so none was compared.", "Technetium has no stable isotope, so this crystal is radioactive.", "Without a U, r²SCAN can turn an insulating oxide or halide with moments into a metal.", "r²SCAN can give a metal moments that are too large, or that the real one lacks, and can choose the wrong order."], "caution": "Some of these results are doubtful; see the notes after them.", "values": {"formation_energy_eV_per_atom": -2.304, "energy_above_hull_meV_per_atom": 31, "cohesive_energy_eV_per_atom": 5.07, "band_gap_eV": 0.0, "states_at_fermi_level_per_eV_per_atom": 0.04, "unenhanced_sommerfeld_coefficient_mJ_per_K2_per_mol_of_atoms": 0.09, "density_g_per_cm3": 4.0, "volume_Å3_per_atom": 8.6, "magnetic_order": "ferromagnetic", "kind_of_order_is_decided_in_this_method": false, "net_moment_μB_per_formula_unit": 2.0, "dimensions_of_bonding": 3, "is_polar": true, "nearest_neighbours_Å": {"Al–O": 1.9, "Tc–O": 1.91, "Li–O": 2.03}, "neighbours": {"Li1, Li2 and Li3": "6 O at 2.04 to 2.23 Å [LiO₆ octahedron, angles 80 to 99°]", "Li4": "6 O (2 at 2.03, 2 at 2.12 and 2 at 2.13 Å) [LiO₆ octahedron, angles 81 to 97°]", "Al": "6 O (2 at 1.90, 2 at 1.91 and 2 at 1.93 Å) [AlO₆ octahedron, angles 85 to 93°]", "Tc": "6 O (2 at 1.91, 2 at 1.98 and 2 at 2.00 Å) [TcO₆ octahedron, angles 81 to 96°]", "O1, O2 and O3": "1 Al at 1.90 to 1.93 Å, 1 Tc at 1.91 to 2.00 Å and 4 Li at 2.03 to 2.23 Å"}, "shortest_distances_of_other_pairs_Å": {"Li–Li": 2.72, "Li–Al": 2.8, "Li–Tc": 2.88, "Al–Tc": 2.88}, "lowest_mixture_of_other_formulas": [{"formula": "Li3TcO4", "space_group": "Pmmn", "share_of_atoms": 0.667, "formation_energy_eV_per_atom": -2.018, "structure_is_from": "OQMD"}, {"formula": "LiAlO2", "space_group": "R-3m", "share_of_atoms": 0.333, "formation_energy_eV_per_atom": -2.968, "structure_is_from": "the Materials Project"}], "energy_above_that_mixture_meV_per_atom": 31}, "structure": {"cell": {"a": 5.053, "b": 8.599, "c": 5.069, "beta": 110.32}, "sites": [["Li", "2a", 0, 0, 0], ["Li", "2a", 0, 0.3169, 0], ["Li", "2a", 0, 0.6508, 0], ["Li", "2b", 0, 0.1485, 0.5], ["Al", "2b", 0, 0.8227, 0.5], ["Tc", "2b", 0, 0.4834, 0.5], ["O", "4c", 0.2189, 0.6585, 0.7265], ["O", "4c", 0.2385, 0.8343, 0.2751], ["O", "4c", 0.2464, 0.9749, 0.7275]], "relaxed_in": "r²SCAN", "before_relaxation": {"source": "a calculated one from the Open Quantum Materials Database", "space_group": "C2", "cell": {"a": 5.027, "b": 8.684, "c": 5.05, "beta": 109.72}, "sites": [["Li", "2a", 0, 0, 0], ["Li", "2a", 0, 0.3184, 0], ["Li", "2a", 0, 0.6606, 0], ["Li", "2b", 0, 0.1593, 0.5], ["Al", "2b", 0, 0.8263, 0.5], ["Tc", "2b", 0, 0.4918, 0.5], ["O", "4c", 0.2226, 0.664, 0.7301], ["O", "4c", 0.2394, 0.8346, 0.2736], ["O", "4c", 0.2475, 0.9804, 0.7282]]}}, "notes_on_the_results": {"notes": ["The states at the Fermi level are averaged over about 0.1 eV. Its bands overlap so little that this average may be what gives it most of them, so they and the Sommerfeld coefficient are only rough.", "Through their 6 O, Li1 to Li3 each share edges with 8 Li, 2 Al and 2 Tc, and corners with 2 Li (Li–O–Li 170 to 173°), 2 Al and 2 Tc. Through its 6 O, Li4 shares edges with 6 Li, 3 Al and 3 Tc, and corners with 6 Li (Li–O–Li 170 to 173°). Through its 6 O, Al shares edges with 9 Li and 3 Tc, and corners with 6 Li. Through its 6 O, Tc shares edges with 9 Li and 3 Al, and corners with 6 Li.", "The magnetic order is undecided, since the lowest states are too close to rank with confidence.", "The gap depends on the order: in r²SCAN and on the same k-points, another state, with opposed spins and no net moment, has a gap of 0.38 eV.", "Any gap is under 0.05 eV, as the valence and conduction bands touch or nearly do. They are at most 0.01 eV apart."]}, "run_times": {"relaxation_and_ground_state": ["The learned potential PET-MAD, first guess at the structure, which DFT may not use (12 atoms): 11 s on 4 vCPUs (Intel Xeon).", "r²SCAN single point, 5 runs (12 atoms): from 17 s (192 k-points, light settings) to 29 s (192 k-points, spin-polarised, light settings) on 4 vCPUs (Intel Xeon), summing to 2.1 min.", "r²SCAN single point, 10 runs (spin-polarised): from 9 s (12 atoms, 240 k-points, light settings) to 74 s (24 atoms, 500 k-points) on 16 vCPUs (Intel Xeon), summing to 4.0 min.", "r²SCAN relaxation, 2 runs (spin-polarised): 33 s (24 atoms, 100 k-points, 5 steps) and 56 s (12 atoms, 448 k-points, 9 steps) on 16 vCPUs (Intel Xeon).", "r²SCAN single point with band energies, 5 runs (12 atoms, 10×10×10 k-mesh, spin-polarised): from 29 s (bands at 39 k-points) to 71 s (bands at 989 k-points) on 16 vCPUs (Intel Xeon), summing to 4.5 min.", "Together these used 2.8 vCPU-hours."]}}